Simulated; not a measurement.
{"formula": "Sr3Ni6Si2P4", "space_group": "Immm", "property": "optical response and colour of a metal", "method": {"name": "r²SCAN", "program": "dft", "known_error": "In our tests on 21 metals, its reflectance near 633 nm missed the measured one by 4 percentage points in the median, but by 19 to 28 in copper, TiN and AuAl₂, and in an earlier test by 38 in VN."}, "notes": ["The spectrum is that of independent particles, without local fields or spin–orbit coupling. The free electrons' damping isn't calculated, but taken as 0.1 eV. The transitions between bands are smeared by 0.1 eV, and their lifetimes, which would smooth peaks and dips, are left out.", "A reflectance is a flat surface's at normal incidence, and the colour is that of its mirror reflection in daylight. They and ε are means over polarisations. The film is free-standing and has that mean ε, and the sunlight is AM1.5G. The sphere is far smaller than the wavelength, and a value for a range is a mean over photon energy.", "The lowest plasmon is taken as the first energy at which ε₁ rises through zero with an ε₂ under 2, or under 5 if that zero is sharp. The strongest peak of energy loss can lie far higher. Over 8 eV ε₁ often grazes zero, so the plasmon can be many eV wide, and another zero could have counted. Its energy hasn't been tested against measurement."], "values": {"unscreened_plasma_energy_of_free_electrons_eV": 3.62, "least_unscreened_plasma_energy_over_polarisations_eV": 2.74, "polarisation_of_plasmon_and_onset": "along a", "lowest_plasmon_eV": 16.12, "interband_onset_eV": null, "reflectance_percent": {"450 nm": 33, "550 nm": 46, "633 nm": 54, "650 nm": 56}, "permittivity_at_633_nm": {"ε1": -4.1, "ε2": 9.5}, "interband_ε2": {"0.5 eV": 67, "0.75 eV": 34, "1 eV": 27, "1.25 eV": 21, "1.5 eV": 15, "2 eV": 9.1, "3 eV": 6.4, "5 eV": 6.5}, "plasmonic_quality_−ε1/ε2_at_633_nm": 0.43, "colour_CIELAB": {"L*": 73, "a*": 3, "b*": 15, "C*": 15}, "sunlight_absorbed_by_an_opaque_piece_percent": 43, "daylight_through_a_10_nm_film_percent": 46, "width_of_hyperbolic_range_eV": 0.0, "absorption_of_a_small_sphere_in_water_um2_per_um3": {"400 to 700 nm": 28, "700 to 1350 nm": 7.4}, "mean_interband_ε2_from_800_to_2500_nm": 30}, "structure": {"cell": {"a": 3.928, "b": 10.706, "c": 11.844}, "sites": [["Sr", "2a", 0, 0, 0], ["Sr", "4i", 0, 0, 0.3087], ["Ni", "4h", 0, 0.2296, 0.5], ["Ni", "8l", 0, 0.2612, 0.1563], ["Si", "4g", 0, 0.3849, 0], ["P", "8l", 0, 0.3343, 0.3362]], "relaxed_in": "r²SCAN", "starting_structure": "a calculated one, made by putting other elements into a structure from the Materials Project or the Crystallography Open Database and relaxing it with the learned potential PET-OMat"}, "ground_state": {"method": "r²SCAN", "program": "dft", "energy_above_hull_meV_per_atom": 63, "magnetic_order": "none"}, "notes_on_the_results": {"notes": ["The free electrons' plasma energy is 3.62 eV (4.7 along a, 3.1 along b and 2.7 along c). The plasmon is given for light polarised along a, where the crystal conducts best. That polarisation's ε₁ first rises through zero at 2.98 eV, but with an ε₂ of 6.9 that is too damped to count as a plasmon. The lowest zero that is sharp, or has little loss, is the plasmon at 16.12 eV. By axis, the lowest plasmons are: none under 8 eV (a zero at 2.98 eV is too damped) along a, 2.45 eV along b and none under 8 eV (a zero at 2.74 eV is too damped) along c.", "For light polarised along a, the ε₂ of the transitions between bands is already over 1 at 0.3 eV, the lowest energy that is looked at, so no onset is given. A clear window, in which it stays under 1 just above the plasmon, is looked for only where the plasmon lies under 5 eV.", "At 633 nm, depending on the polarisation, it reflects 51% along a, 57% along b and 55% along c, a contrast of 6 points.", "The absorption of a small sphere of it in water has no strong, clear peak between 0.5 and 5 eV. The sphere's plasmon needs ε₁ near −3.5 and a small ε₂.", "From 2.45 eV to 2.97 eV, ε₁ is negative for one polarisation and positive for another, and that is the widest of several such stretches. But to count as hyperbolic it has to be larger in size than ε₂ in both, and no such range is 0.05 eV wide. Within that stretch it comes nearest at 2.51 eV, where ε is −2.3 + 8.6i along a, 0.89 + 3.3i along b and −1.2 + 8.0i along c."]}, "run_times": {"this_property": ["r²SCAN single point with independent-particle optics (15 atoms, 288 k-points, 144-point k-mesh for the optics, 206 bands, k·p interpolation between the k-points): 60 s on 16 vCPUs (AMD EPYC)."]}}